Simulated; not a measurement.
{"formula": "BaNiRhGe2", "space_group": "I-4m2", "property": "relaxed structure and formation energy", "method": {"name": "r²SCAN", "program": "dft", "known_error": "On magnetic metals in our tests, it missed measured formation enthalpies by 0.08 eV per atom and volumes by 2% on average. Its competing phases and elements may have used any of our builds. Put on one zero, their energies agreed within 0.13 meV per atom in nine of ten, but about one magnetic run in fifty ended in another state."}, "notes": ["A learned potential took the relaxation's first steps, and DFT finished it. No distortion of lower symmetry was looked for, except any that an order of spins or orbitals brings, so the crystal may be unstable against one.", "The hull is built from a list of measured and predicted phases of these elements, in the same method. Most of those were relaxed by a learned potential and then loosely by DFT, which in a few left the potential's cell as it was.", "In our tests the cohesive energies of 22 transition metals missed by 0.4 eV per atom on average, and a compound carries its elements' errors in proportion.", "The states at the Fermi level are averaged over about 0.1 eV.", "The formation energy is relative to bcc Ba, ferromagnetic fcc Ni, fcc Rh and diamond Ge.", "Our list of phases has no other structure of this formula, so none was compared."], "caution": "Some of these results are doubtful; see the notes after them.", "values": {"formation_energy_eV_per_atom": -0.613, "energy_above_hull_meV_per_atom": 60, "cohesive_energy_eV_per_atom": 4.59, "band_gap_eV": 0.0, "states_at_fermi_level_per_eV_per_atom": 0.62, "unenhanced_sommerfeld_coefficient_mJ_per_K2_per_mol_of_atoms": 1.47, "density_g_per_cm3": 7.05, "volume_Å3_per_atom": 20.94, "magnetic_order": "ferromagnetic", "kind_of_order_is_decided_in_this_method": false, "net_moment_μB_per_formula_unit": 0.15, "dimensions_of_bonding": 3, "is_polar": false, "nearest_neighbours_Å": {"Ni–Ge": 2.39, "Rh–Ge": 2.39, "Ba–Ge": 3.44}, "neighbours": {"Ba": "8 Ge at 3.44 Å, 4 Ni at 3.80 Å, 4 Rh at 3.80 Å and 4 Ba at 4.03 Å", "Ni": "4 Ge at 2.39 Å, 4 Rh at 2.85 Å and 4 Ba at 3.80 Å", "Rh": "4 Ge at 2.39 Å, 4 Ni at 2.85 Å and 4 Ba at 3.80 Å", "Ge": "2 Ni at 2.39 Å, 2 Rh at 2.39 Å and 4 Ba at 3.44 Å"}, "shortest_distances_of_other_pairs_Å": {"Ge–Ge": 3.84}, "lowest_mixture_of_other_formulas": [{"formula": "BaNi2Ge2", "space_group": "Cmcm", "share_of_atoms": 0.5, "formation_energy_eV_per_atom": -0.522, "structure_is_by_analogy": true}, {"formula": "BaRh2Ge2", "space_group": "I4/mmm", "share_of_atoms": 0.5, "formation_energy_eV_per_atom": -0.824, "structure_is_from": "the Materials Project"}], "energy_above_that_mixture_meV_per_atom": 60}, "structure": {"cell": {"a": 4.029, "c": 12.899}, "sites": [["Ba", "2a", 0, 0, 0], ["Ni", "2c", 0, 0.5, 0.25], ["Rh", "2d", 0, 0.5, 0.75], ["Ge", "4e", 0, 0, 0.35]], "relaxed_in": "r²SCAN", "before_relaxation": {"source": "a calculated one from the Alexandria database", "space_group": "I-4m2", "cell": {"a": 4.115, "c": 12.637}, "sites": [["Ba", "2a", 0, 0, 0], ["Ni", "2c", 0, 0.5, 0.25], ["Rh", "2d", 0, 0.5, 0.75], ["Ge", "4e", 0, 0, 0.3513]]}}, "notes_on_the_results": {"notes": ["The magnetic order is undecided, since the lowest states are too close to rank with confidence. DFT often gives a metal weak moments that the real one lacks, so this one's may not be real."]}, "run_times": {"relaxation_and_ground_state": ["The learned potential PET-OMat, first guess at the structure, which DFT may not use (5 atoms): 9 s on 4 vCPUs (Intel Xeon).", "r²SCAN single point, 9 runs: from 8 s (5 atoms, 288 k-points, light settings) to 41 s (10 atoms, 144 k-points, spin-polarised, light settings) on 4 vCPUs (AMD EPYC), summing to 3.0 min.", "r²SCAN single point, 2 runs (10 atoms, spin-polarised): 20 s (432 k-points) and 26 s (144 k-points, light settings) on 16 vCPUs (AMD EPYC).", "r²SCAN relaxation, 2 runs (5 atoms, 400 k-points, spin-polarised, 5 steps): 29 to 40 s each on 4 vCPUs (AMD EPYC).", "r²SCAN single point with band energies (5 atoms, 864 k-points, bands at 184 k-points, spin-polarised): 24 s on 16 vCPUs (AMD EPYC).", "Together these used 36 vCPU-minutes."]}}